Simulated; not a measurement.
{"layers_of": "C", "formula": "C", "series": "Only the coverage changes.", "face": "NiSi(111)", "about": "Part of a network of reactions for the thermal atomic layer deposition of NiSi on itself. The slab was cut from the crystal at rev-vdW-DF2's lattice (a = 5.156, b = 3.364, c = 5.600 Å), and is 8.2 Å thick, with its lowest 57% of atoms held and Ni and Si outermost. In rev-vdW-DF2 it had the lowest surface energy, by only 1 to 3%, of 39 endings of 9 low-index faces that aren't polar, each in its smallest cell, at chemical potentials midway between those of the film's equilibria with its two neighbouring solids. In rev-vdW-DF2's tests of this slab with Cl, CO and an adatom, a finer k-mesh than the energies' moved an energy of adsorption by up to 0.01 eV (0.8%), a wider cell (where the site was the same) by 0.009 eV (0.7%), and more held layers by 0.03 eV (2.3%), where the percentages are of those energies' mean size.", "method": "Plane-wave PAW DFT in our DFT code. rev-vdW-DF2 made the structures and vibrations, from starts that learned potentials proposed, and r²SCAN+rVV10, optB88-vdW and RPBE are single points on those structures. optB88-vdW is close kin to rev-vdW-DF2, so their agreement shows little. RPBE has no dispersion, so it binds large fragments too weakly, to the slab and to each other. A star marks what is adsorbed. Energies are electronic, with no zero-point energy unless they say so. PET-MAD ran with D3 dispersion. The slab is Ni42Si48, with its lowest 51 atoms held, in a cell of 1.16 nm² by 22.5 Å, with a dipole correction. Its k-mesh is 2×2 shifted for structures and 3×3 shifted for energies, which are extrapolated from a Gaussian smearing of 0.2 eV. Each energy had a search for lower electronic states. rev-vdW-DF2's also tested for a magnet, and the other methods have spin only where it found one. Each layer is the lowest that was found with every copy whole and touching the slab, and with no atom of the slab over about 1.8 Å from its site. It has to repeat with the cell, so an order that doesn't fit is missed. Copies may not come within bonding distance, of about 1.25 single bonds, except by metal, Si or B atoms, or as bare P. Nothing here tests a layer against breaking up, or against a compound of the film.", "known_errors": ["Against 9 binding energies of H, O and small molecules on Ru, Rh and Ir, derived from measurements, the mean absolute error was 0.33 eV (29% of the mean size) in rev-vdW-DF2, 0.49 (43%) in r²SCAN+rVV10, 0.33 (29%) in optB88-vdW and 0.29 (25%) in RPBE. In rev-vdW-DF2, all of them were too strong. RPBE's error is mostly that of NH₃ and two alkanes, which it binds too weakly or not at all. In rev-vdW-DF2, 7 differences between them of over 0.2 eV (0.61 on average) were 25% off, and 100% had the right sign. So rev-vdW-DF2 missed our pass mark (0.2 eV and 25%, with differences under 50% off and 85% right in sign). Trends between faces are barely tested. No measured case had a halogen, a precursor or a large ligand, or was on Mo or a compound.", "Against the 7 densest layers seen in vacuum on Ru and Rh, the mean absolute error was 0.10 of a layer (17% of the mean size) in rev-vdW-DF2, 0.14 (23%) in r²SCAN+rVV10, 0.10 (17%) in optB88-vdW and 0.08 (14%) in RPBE. Ours end where one more molecule binds by under 30 kT, partly at assumed temperatures, and Cl's and Br's were 56% and 31% too dense in rev-vdW-DF2, though slow sticking may limit the measured ones. Against 2 measured falls of binding with coverage on Ru, the mean absolute error was 0.18 eV (41% of the mean size) in rev-vdW-DF2, 0.15 (34%) in r²SCAN+rVV10, 0.18 (40%) in optB88-vdW and 0.07 (16%) in RPBE. So rev-vdW-DF2 met our pass mark (20% in the layers, and 0.2 eV and 50% in the falls). No measured case was of a large ligand, or on Mo or a compound.", "For 42 random fragments and faces, a search twice as long from another seed differed by 0.010 eV a copy on average over 216 counts (4% of their mean change with coverage), and 0.24 at worst, where no atom of the slab had moved by over 0.8 Å. Where one had, it was 0.037 eV a copy on average over 69 counts (11% of their mean change with coverage), and 0.23 at worst.", "In 54 random cases with no spin in the narrower cells, VASP's r²SCAN+rVV10 gave the changes in a copy's mean energy with coverage within 0.011 eV of this program's on average (2.4% of their mean size), and 0.05 eV at worst."], "search": "At each count the learned potential PET-MAD began 64 to 96 relaxations, of ordered and random arrangements and of changes to the lowest. Another learned potential also ranked the lowest, with short anneals. DFT relaxed up to 4 of each count, and a lower one may exist.", "reaction": "CH4(g) → C* + 2 H2(g)", "how_to_read": "A further copy's energy is the mean for those added since the row before. Structures have z from the clean slab's highest atom. Only the last listed copy vibrates, with everything else still, and it needn't be a typical one.", "clean_face_in_rev-vdW-DF2": {"sides_Å": [[12.21, 0.0], [-3.64, 9.48]], "repeats_of_its_smallest_cell": 3, "work_function_eV": 4.92, "highest_atoms_Å": "Ni -0.80 9.46 -1.69; Ni 4.48 6.30 -1.69; Ni 9.76 3.14 -1.69; Ni 3.29 2.61 -1.37; Ni 4.93 8.94 -1.37; Ni -2.00 5.78 -1.37; Si 1.27 3.45 -0.60; Si 6.56 0.29 -0.60; Si 8.20 6.61 -0.60; Ni 5.72 2.53 -0.51; Ni 7.36 8.85 -0.51; Ni 0.44 5.69 -0.52; Si 0.93 0.04 -0.30; Si 2.57 6.36 -0.30; Si 7.86 3.20 -0.30; Si 4.21 4.40 -0.20; Si 9.50 1.24 -0.20; Si -1.07 7.57 -0.20; Ni 1.14 8.19 -0.25; Ni 6.43 5.03 -0.25; Ni -0.50 1.86 -0.25; Si 4.20 0.91 0.00; Si 5.84 7.23 0.00; Si -1.08 4.07 0.00"}, "layers": [{"copies": 1, "per_nm²": 0.9, "each_further_copy_eV": {"rev-vdW-DF2": 1.96, "r²SCAN+rVV10": 1.93, "optB88-vdW": 1.96, "RPBE": 2.26, "range": "0.33 eV, 16% of their mean size (0.03 eV without RPBE)", "signs": "agree"}, "in_rev-vdW-DF2": {"copies_by_their_bonds": {"C to 1 Ni and 3 Si": 1}, "bonds_to_the_slab_Å": {"C–Ni": "2.14", "C–Si": "1.85 to 1.89"}, "mean_bader_charge_e": -2.21, "work_function_eV": 4.84, "largest_move_of_a_slab_atom_Å": 0.6, "the_last_copy's_wavenumbers_cm-1": "429 611 709", "structure_Å": "C -1.05 9.19 0.30"}}, {"copies": 4, "per_nm²": 3.5, "each_further_copy_eV": {"rev-vdW-DF2": 2.1, "r²SCAN+rVV10": 2.23, "optB88-vdW": 2.04, "RPBE": 2.4, "range": "0.36 eV, 16% of their mean size (0.19 eV without RPBE)", "signs": "agree"}, "mean_of_all_copies_eV": {"rev-vdW-DF2": 2.07, "r²SCAN+rVV10": 2.16, "optB88-vdW": 2.02, "RPBE": 2.37}, "in_rev-vdW-DF2": {"copies_by_their_bonds": {"C to 1 Ni and 3 Si": 3, "C to 2 Ni and 3 Si": 1}, "bonds_to_the_slab_Å": {"C–Ni": "2.03 to 2.26", "C–Si": "1.85 to 1.95"}, "to_the_nearest_other_copy_Å": "3.28 to 3.41", "mean_bader_charge_e": -2.18, "work_function_eV": 4.85, "largest_move_of_a_slab_atom_Å": 0.61, "the_last_copy_is_bonded": "C to 2 Ni and 3 Si", "the_last_copy's_wavenumbers_cm-1": "405 526 605", "structure_Å": "C 9.84 5.99 0.47; C 2.90 2.91 0.47; C 4.15 5.93 0.29; C -1.02 9.11 0.20"}}, {"copies": 6, "per_nm²": 5.2, "each_further_copy_eV": {"rev-vdW-DF2": 1.78, "r²SCAN+rVV10": 1.84, "optB88-vdW": 1.74, "RPBE": 2.09, "range": "0.35 eV, 19% of their mean size (0.10 eV without RPBE)", "signs": "agree"}, "mean_of_all_copies_eV": {"rev-vdW-DF2": 1.97, "r²SCAN+rVV10": 2.05, "optB88-vdW": 1.93, "RPBE": 2.28}, "in_rev-vdW-DF2": {"copies_by_their_bonds": {"C to 1 Ni and 3 Si": 3, "C to 2 Ni and 3 Si": 3}, "bonds_to_the_slab_Å": {"C–Ni": "2.05 to 2.35", "C–Si": "1.86 to 1.93"}, "to_the_nearest_other_copy_Å": "3.29", "mean_bader_charge_e": -2.2, "work_function_eV": 4.81, "largest_move_of_a_slab_atom_Å": 0.59, "the_last_copy_is_bonded": "C to 2 Ni and 3 Si", "the_last_copy's_wavenumbers_cm-1": "394 519 630", "structure_Å": "C 9.78 6.01 0.50; C 2.85 2.85 0.50; C 4.29 5.91 0.21; C -0.99 9.06 0.21; C 4.50 9.17 0.50; C 9.57 2.74 0.21"}}, {"copies": 8, "per_nm²": 6.9, "mean_of_all_copies_eV": {"rev-vdW-DF2": 2.05, "r²SCAN+rVV10": 2.12, "optB88-vdW": 2.01, "RPBE": 2.37}, "in_rev-vdW-DF2": {"copies_by_their_bonds": {"C to 1 Ni and 3 Si": 4, "C to 2 Ni and 3 Si": 2, "C to 2 Ni and 2 Si": 2}, "bonds_to_the_slab_Å": {"C–Ni": "1.96 to 2.32", "C–Si": "1.78 to 1.95"}, "to_the_nearest_other_copy_Å": "3.03 to 3.33", "mean_bader_charge_e": -2.17, "work_function_eV": 4.87, "largest_move_of_a_slab_atom_Å": 1.02, "the_last_copy_is_bonded": "C to 2 Ni and 2 Si", "the_last_copy's_wavenumbers_cm-1": "295 405 908", "structure_Å": "C 2.97 2.82 0.59; C 4.05 5.95 0.31; C 9.00 2.88 0.31; C 6.79 7.23 0.48; C 4.47 9.30 0.51; C -0.91 9.01 0.17; C -2.41 6.03 0.58; C -0.28 3.72 0.30"}}, {"copies": 10, "per_nm²": 8.6, "mean_of_all_copies_eV": {"rev-vdW-DF2": 2.09, "r²SCAN+rVV10": 2.15, "optB88-vdW": 2.06, "RPBE": 2.43}, "in_rev-vdW-DF2": {"copies_by_their_bonds": {"C to 1 Ni and 3 Si": 5, "C to 2 Ni and 2 Si": 4, "C to 2 Ni and 3 Si": 1}, "bonds_to_the_slab_Å": {"C–Ni": "1.91 to 2.20", "C–Si": "1.77 to 1.90"}, "to_the_nearest_other_copy_Å": "2.90 to 3.15", "mean_bader_charge_e": -2.15, "work_function_eV": 4.79, "largest_move_of_a_slab_atom_Å": 1.22, "the_last_copy_is_bonded": "C to 2 Ni and 2 Si", "the_last_copy's_wavenumbers_cm-1": "329 567 925", "structure_Å": "C 2.91 3.02 0.59; C 3.57 6.10 0.30; C 9.43 2.83 0.29; C 6.38 6.88 0.04; C 4.43 9.30 0.56; C -1.53 9.33 0.39; C 9.63 6.15 0.58; C 11.20 0.52 0.46; C 0.35 6.86 0.31; C 5.07 0.91 0.32"}}, {"copies": 11, "per_nm²": 9.5, "mean_of_all_copies_eV": {"rev-vdW-DF2": 2.17, "r²SCAN+rVV10": 2.23, "optB88-vdW": 2.14, "RPBE": 2.52}, "in_rev-vdW-DF2": {"copies_by_their_bonds": {"C to 1 Ni and 3 Si": 6, "C to 2 Ni and 2 Si": 5}, "bonds_to_the_slab_Å": {"C–Ni": "1.87 to 2.23", "C–Si": "1.76 to 1.89"}, "to_the_nearest_other_copy_Å": "2.94 to 3.10", "mean_bader_charge_e": -2.14, "work_function_eV": 4.83, "largest_move_of_a_slab_atom_Å": 1.14, "the_last_copy_is_bonded": "C to 2 Ni and 2 Si", "the_last_copy's_wavenumbers_cm-1": "337 638 888", "structure_Å": "C 2.87 3.04 0.53; C 3.64 6.16 0.33; C 9.34 2.85 0.42; C 6.49 6.86 0.15; C 4.44 9.32 0.55; C -1.52 9.33 0.38; C 9.71 6.14 0.59; C -0.14 4.01 0.48; C 11.13 0.39 0.38; C 0.44 7.01 0.23; C 5.08 1.02 0.30"}}, {"copies": 12, "per_nm²": 10.4, "mean_of_all_copies_eV": {"rev-vdW-DF2": 2.23, "r²SCAN+rVV10": 2.29, "optB88-vdW": 2.2, "RPBE": 2.58}, "in_rev-vdW-DF2": {"copies_by_their_bonds": {"C to 1 Ni and 3 Si": 6, "C to 2 Ni and 2 Si": 5, "C to 3 Ni and 3 Si": 1}, "bonds_to_the_slab_Å": {"C–Ni": "1.85 to 2.22", "C–Si": "1.78 to 1.94"}, "to_the_nearest_other_copy_Å": "2.81 to 3.11", "copies_under_a_slab_atom": 1, "mean_bader_charge_e": -2.13, "work_function_eV": 4.84, "largest_move_of_a_slab_atom_Å": 1.26, "the_last_copy_is_bonded": "C to 1 Ni and 3 Si", "the_last_copy's_wavenumbers_cm-1": "343 727 759", "structure_Å": "C -0.33 4.20 0.81; C 5.75 3.69 0.31; C 4.32 9.33 0.55; C 9.72 6.29 0.48; C 4.75 0.67 0.21; C 6.64 7.20 0.34; C 1.16 5.17 -1.35; C 2.72 3.12 0.47; C -1.80 9.53 0.40; C 3.77 6.12 0.32; C 10.91 0.80 0.29; C 8.94 3.06 0.43"}}, {"copies": 14, "per_nm²": 12.1, "mean_of_all_copies_eV": {"rev-vdW-DF2": 2.38, "r²SCAN+rVV10": 2.47, "optB88-vdW": 2.34, "RPBE": 2.73}, "in_rev-vdW-DF2": {"copies_by_their_bonds": {"C to 1 Ni and 3 Si": 5, "C to 2 Ni and 2 Si": 4, "C to 2 Ni and 3 Si": 3, "C to 3 Ni and 2 Si": 1, "C to 3 Ni and 3 Si": 1}, "bonds_to_the_slab_Å": {"C–Ni": "1.90 to 2.27", "C–Si": "1.74 to 2.22"}, "to_the_nearest_other_copy_Å": "2.76 to 3.13", "copies_under_a_slab_atom": 4, "mean_bader_charge_e": -2.12, "work_function_eV": 4.83, "largest_move_of_a_slab_atom_Å": 1.48, "the_last_copy_is_bonded": "C to 2 Ni and 3 Si", "the_last_copy's_wavenumbers_cm-1": "575 648 669", "structure_Å": "C -0.46 4.11 0.71; C 5.64 3.61 0.48; C 4.10 9.36 0.54; C 9.52 6.18 1.13; C 4.46 0.65 -0.14; C 6.30 7.30 1.37; C 1.25 5.03 -1.39; C 2.56 2.98 0.55; C -1.90 9.28 0.35; C 3.78 6.03 0.35; C 10.76 0.65 0.34; C 8.84 2.99 0.47; C -1.24 6.57 -1.49; C 7.39 5.40 -0.67"}}, {"copies": 15, "per_nm²": 13.0, "mean_of_all_copies_eV": {"rev-vdW-DF2": 2.37, "r²SCAN+rVV10": 2.47, "optB88-vdW": 2.34, "RPBE": 2.73}, "in_rev-vdW-DF2": {"copies_by_their_bonds": {"C to 2 Ni and 2 Si": 6, "C to 1 Ni and 3 Si": 6, "C to 3 Ni and 3 Si": 1, "C to 3 Si": 1, "C to 4 Ni and 3 Si": 1}, "bonds_to_the_slab_Å": {"C–Ni": "1.80 to 2.25", "C–Si": "1.75 to 2.10"}, "to_the_nearest_other_copy_Å": "2.82 to 3.07", "copies_under_a_slab_atom": 3, "mean_bader_charge_e": -2.1, "work_function_eV": 4.92, "largest_move_of_a_slab_atom_Å": 1.58, "the_last_copy_is_bonded": "C to 4 Ni and 3 Si", "the_last_copy's_wavenumbers_cm-1": "417 566 684", "structure_Å": "C -0.30 3.59 0.91; C 5.85 3.98 0.40; C 4.33 9.20 0.52; C 9.87 6.00 1.05; C 4.90 0.78 0.18; C 6.52 7.00 1.10; C 1.10 5.05 -1.17; C 2.79 2.93 0.47; C -1.60 9.16 0.31; C 3.72 6.05 0.22; C 10.95 0.36 0.22; C 9.00 2.77 0.68; C -1.29 6.73 -1.49; C 0.64 7.06 0.87; C 7.93 4.43 -1.45"}}], "denser_layers": "With 16 copies PET-MAD's relaxations left no such layer: two copies came within bonding distance (64 starts). DFT didn't try that count. So the last row is where the search ended, and a real layer may saturate before or after it.", "unevenness": "In rev-vdW-DF2 these counts lie above patches of a thinner and a denser layer: 4 (0.38 eV a cell), 14 (0.66 eV a cell). Either the copies gather into islands, or the denser layer rebuilds the face, or the cell or the search missed a lower arrangement.", "lower_structures": ["In rev-vdW-DF2, with 14 in the cell, a start in which one of the slab's atoms left its site ended 1.30 eV a cell lower, so that layer is at best metastable.", "In rev-vdW-DF2, with 15 in the cell, a start in which one of the slab's atoms left its site ended 0.35 eV a cell lower, so that layer is at best metastable."], "whether_the_methods_agree_on_further_copies": {"margin_eV": 0.05, "on_each_member's_sign": {"agree": 3, "disagree": 0}, "on_each_pair's_order": {"agree": 3, "disagree": 0}}, "doubts": ["Some of these results are doubtful; see the notes after them."], "notes_on_the_results": {"doubts": ["With 8, 10, 11, 12, 14, 15 in the cell, atoms of the slab move by up to 1.6 Å, which the listed structures don't show. So those energies include a lifting of atoms or a rebuilding of the face, which wasn't searched for itself. They can lie several eV a cell above the lowest, so no further copy's energy is listed between such a row and the next."]}, "run_times": ["a search for a fragment's layers with the learned potential PET-MAD (108 atoms): 2,540 s on 16 vCPUs (AMD EPYC).", "anneals by molecular dynamics, and relaxations with a learned potential, and not DFT, 9 runs (91 to 105 atoms): 48 to 120 s each on one shared H100.", "relaxations with a learned potential, and not DFT, 9 runs (91 to 105 atoms): 1 s each on one shared H100.", "rev-vdW-DF2 relaxation of a slab in our DFT code, 35 runs (90 to 105 atoms): 40 to 132 s each on 16 vCPUs (AMD EPYC).", "rev-vdW-DF2 single point on a slab in our DFT code, with a search for lower electronic states, 11 runs (90 to 105 atoms): 17 to 368 s each on 16 vCPUs (AMD EPYC).", "r²SCAN+rVV10 single point on a slab in our DFT code, with a search for lower electronic states, 10 runs (90 to 105 atoms): 106 to 192 s each on 16 vCPUs (AMD EPYC, Intel Xeon).", "optB88-vdW single point on a slab in our DFT code, with a search for lower electronic states, 10 runs (90 to 105 atoms): 37 to 72 s each on 16 vCPUs (AMD EPYC).", "RPBE single point on a slab in our DFT code, with a search for lower electronic states, 10 runs (90 to 105 atoms): 27 to 57 s each on 16 vCPUs (AMD EPYC).", "rev-vdW-DF2 force constants of an adsorbate by finite differences in our DFT code, 9 runs (91 to 105 atoms): 90 to 143 s each on 16 vCPUs (AMD EPYC)."]}